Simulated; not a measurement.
{"formula": "Zr3NbTe8", "space_group": "R-3m", "property": "plasma frequency and Fermi velocity", "method": {"name": "r²SCAN+rVV10", "program": "The DFT code and BoltzTraP2 26.3.1", "known_error": "In our tests on 28 metals, its plasma frequencies missed the measured ones by 13% in the median and were mostly too high, most of all in the magnets Fe and FeSn, at 1.7 and 2.6 times the measured."}, "notes": ["BoltzTraP2 interpolated the bands from 433 irreducible k-points. The sums over the Fermi surface are at 300 K, without spin–orbit coupling. The plasma frequency is Drude's, unscreened. All electrons are taken to have one mean free path λ, which isn't calculated. Correlations that make electrons heavier are left out."], "structure": {"cell": {"a": 7.784, "c": 21.048}, "sites": [["Zr", "9d", 0.5, 0, 0.5], ["Nb", "3b", 0, 0, 0.5], ["Te", "6c", 0, 0, 0.2533], ["Te", "18h", 0.1631, 0.8369, 0.5851]], "relaxed_in": "r²SCAN+rVV10", "starting_structure": "a calculated one from the Alexandria database"}, "values": {"plasma_frequency_eV": 2.25, "rms_fermi_velocity_1e5_m_per_s": 3.94, "resistivity_times_mean_free_path_1e-16_ohm_m2": 41.4, "lowest_plasma_frequency_eV": 0.84, "highest_plasma_frequency_eV": 2.69, "resistivity_times_mean_free_path_along_best_axis_1e-16_ohm_m2": 29.4, "resistivity_times_mean_free_path_along_worst_axis_1e-16_ohm_m2": 232}, "ground_state": {"method": "r²SCAN+rVV10", "program": "dft", "energy_above_hull_meV_per_atom": 44, "magnetic_order": "none"}, "notes_on_the_results": {"notes": ["The plasma frequency is 2.69 eV in the ab plane and 0.84 along c, with a root mean square of 2.25. On their own k-mesh, these sums have 0.38 states per eV and atom at the Fermi level.", "The resistivity times λ is 29.4 × 10⁻¹⁶ Ω m² in the ab plane and 232 along c, with a harmonic mean of 41.4.", "The remaining notes are on the crystal's structure and ground state.", "The crystal's relaxation began in space group C2/m with 12 atoms in the primitive cell, and ended within 0.03 Å of the higher symmetry of space group R-3m."]}, "run_times": {"this_property": ["r²SCAN+rVV10 single point with band energies, 5 runs (12 atoms, 5×5×5 k-mesh): from 14 s (bands at 57 k-points) to 39 s (bands at 433 k-points) on 16 vCPUs (AMD EPYC), summing to 2.2 min.", "BoltzTraP2, band interpolation and Boltzmann transport, 3 runs (12 atoms): from 3 s (6 bands, 57 irreducible k-points) to 4 s (7 bands, 433 irreducible k-points) on 4 vCPUs (AMD EPYC), summing to 10 s.", "Together these used 37 vCPU-minutes."]}}